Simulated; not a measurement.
{"formula": "Ag3SbSe4", "space_group": "Pmn2_1", "property": "point defect", "of": {"defect": "Sr on Ag's site", "site_is_one_of": [["Ag", "2a", 0, 0.1641, 0], ["Ag", "4b", 0.203, 0.2804, 0.3669]]}, "method": {"name": "r²SCAN+rVV10 supercell at one k-point, searched from several starting structures in PBEsol, corrected for its size, and set against HSE06's band edges", "program": "VASP 6.6.1, with our DFT code for the band edges and the permittivity, and pydefect 0.10.1 for the correction"}, "notes": ["Charges from +1 to −1 were calculated, in a supercell of 48 atoms whose images lie 10.2 Å apart. There, at one mean-value k-point, away from Γ, VASP relaxed nine defect structures with PBEsol, and then, with r²SCAN+rVV10, the best at each charge that the defect held. A relaxation stops, often at its first step in the second functional, once it is predicted to gain under 4 meV more in the first or 8 meV in the second, and that gain is counted. One that runs out of steps may have up to 50 meV left. The size correction (after Kumagai and Oba) uses a static permittivity of 11.6 to 12.3 by axis, from our DFT code's perturbation theory with r²SCAN. That functional gives this crystal a direct gap of only 0.37 eV, so the permittivity is a rough one, from a coarse k-mesh that avoids the points of high symmetry.", "The remaining notes are on the crystal's structure and ground state.", "r²SCAN+rVV10 puts Cu's and Ag's filled d levels too high, so such a compound's gap is typically 0.6 to 1.1 eV too narrow, and can close."], "caution": "Some of these results are doubtful; see the notes after them.", "values": {"stable_charges": null, "transition_levels": null, "formation_energy_with_fermi_level_at_valence_band_top_eV": null, "formation_energy_with_fermi_level_in_mid_gap_eV": null}, "structure": {"cell": {"a": 8.137, "b": 7.531, "c": 6.805}, "sites": [["Ag", "2a", 0, 0.1641, 0], ["Ag", "4b", 0.203, 0.2804, 0.3669], ["Sb", "2a", 0, 0.8039, 0.3981], ["Se", "2a", 0, 0.0964, 0.5783], ["Se", "2a", 0, 0.8192, 0.0285], ["Se", "4b", 0.2454, 0.6238, 0.5025]], "relaxed_in": "r²SCAN+rVV10", "starting_structure": "a guess, made by putting other elements into another crystal's structure, and relaxing or resizing it with learned potentials"}, "ground_state": {"method": "r²SCAN+rVV10", "program": "our DFT code", "energy_above_hull_meV_per_atom": 46, "magnetic_order": "none"}, "notes_on_the_results": {"notes": ["The band edges are HSE06's, by our DFT code, 0.9 eV apart. Aligned by the mean electrostatic potential, HSE06's valence-band top lies 0.34 eV below r²SCAN+rVV10's, and its conduction-band bottom 0.21 eV above r²SCAN+rVV10's, whose gap is 0.32 eV with the supercell's settings. These values leave out spin–orbit coupling, which hardly changes the ground state's gap. Unless it is said below, a deep level stays put while those edges move, so its depth changes by that edge's shift.", "The defect's levels aren't settled, since at a charge of +1 and −1 the whole cell rearranged. Started from the same rearrangement, the perfect supercell gains nothing that matters in PBEsol, so the rearrangement is the defect's own, and reaches too far for this cell.", "These further numbers aren't settled. States at a charge of +1 and −1 aren't counted, since the whole cell rearranged. If they are counted, then by r²SCAN+rVV10's own states, at +1 and −1, (+1/−1) lies 0.11 eV below the conduction-band bottom. The formation energy in mid-gap is then 0.67 eV, under the conditions of growth that favour the defect most.", "The test by which the rearrangement is called the defect's own counts from a perfect supercell that had already rearranged with no defect. By PBEsol, that cell's atoms had moved by 0.26 Å in the root mean square, and it had fallen by 0.39 eV (8 meV per atom). So at the search's rough settings the crystal itself isn't stable, and the rearrangement may not be the defect's own.", "The remaining notes are on the crystal's structure and ground state.", "The crystal's relaxation moved far from the starting structure.", "The ground state's band edges weren't searched for again with spin–orbit coupling, so its gap with that may be too wide."], "on_the_method": {"known_error": "Twenty donors' levels were 0.15 eV from measured ones on average, but the seven deeper than 0.1 eV were 0.4 off and the worst 1.4; formation energies were 0.5 eV off for Schottky and Frenkel pairs, nearly all in halides, and a like calculation of neutral oxygen vacancies was 0.8 eV off."}}, "run_times": {"this_property": ["Our DFT code, r²SCAN single point, 2 runs (16 atoms): 21 s (24 k-points) and 41 s (96 k-points) on 4 vCPUs (AMD EPYC).", "Our DFT code, r²SCAN single point with band energies (16 atoms, 54 k-points, bands at 63 k-points): 28 s on 16 vCPUs (AMD EPYC).", "Our DFT code, r²SCAN single point with band energies, 2 runs (16 atoms, 54 k-points): 34 s (bands at 9 k-points) and 35 s (bands at 7 k-points) on 4 vCPUs (AMD EPYC).", "Our DFT code, HSE06 single point with band energies (16 atoms, 36 k-points, bands at 2 k-points): 5.0 min on 16 vCPUs (AMD EPYC).", "Our DFT code, HSE06 single point (16 atoms, 36 k-points): 5.2 min on 16 vCPUs (AMD EPYC).", "Our DFT code, r²SCAN single point with band energies (16 atoms, 54 k-points, bands at 4 k-points): 24 s on 4 vCPUs (AMD EPYC).", "Our DFT code, r²SCAN DFPT permittivity and Born charges with their ground state (16 atoms, 24 k-points): 6.6 min on 16 vCPUs (AMD EPYC).", "Our DFT code, r²SCAN DFPT Γ-point phonons with their ground state (16 atoms, 24 k-points): 52 min on 16 vCPUs (AMD EPYC).", "pydefect, finite-size charge corrections, 11 runs: 2 to 3 s each on 4 vCPUs (AMD EPYC), summing to 29 s.", "Its runs, timed or not, include those on the perfect crystal, and any on an element, but not those behind its hull of competing phases."]}}